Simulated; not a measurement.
{"formula": "CoIrPt", "space_group": "I4mm", "property": "orbital make-up of the electronic states", "method": {"name": "r²SCAN, with Löwdin's projections of the states", "program": "our DFT code", "known_error": "In our tests on 61 crystals, our DFT code and VASP agreed within 0.05 eV on a centre and 1 point on a share nine times in ten, but another choice of orbitals often changes a share by 10 to 60% of itself, and typically moves a centre by 0.1 eV, or by 0.3 for an early metal's d and 0.7 for a metal's p."}, "notes": ["Our DFT code projects the states on free atoms' orbitals, made orthogonal by Löwdin's method, and our own script averages over energy, so counts and shares are approximate.", "A shell's centre is the mean energy of the middle 80% of its filled states, over all its element's atoms, and its marks are the means around their 10% and 90% points. Its count includes its share of the bonds, so a formally empty shell has one too.", "Energies are from the Fermi level, and states are counted down to −12 eV. A shell may have gaps between its marks, so its centre is a mean and needn't be a level. Weight in a distant band can pull a mark far out, and the centre too.", "Densities of states are of both spins, and are converged to about 5%, except beside narrow peaks and in dips. Those at the Fermi level are averaged over about 0.1 eV, so beside a steep edge they take in its tail.", "The rest of the states lies in shells that aren't named, such as most elements' outer s, or in no orbital, as between the atoms. Most metals' empty p shells aren't projected on, so their neighbours' counts and shares take in part of that weight.", "These states are calculated without spin–orbit coupling, which would split Ir 5d and Pt 5d.", "The remaining notes are on the crystal's structure and ground state.", "r²SCAN puts the magnetic metals Cr, Fe and Co too low in energy beside many of their compounds, so one that has been made can seem unstable, most of all where that element is among its competing phases.", "r²SCAN can give a metal moments that are too large, or that the real one lacks, and can choose the wrong order."], "values": {"filled_shells": {"Co 3d": {"electrons_per_atom": 7.6, "centre_eV": -2.76, "lower_mark_eV": -5.1, "upper_mark_eV": -0.6}, "Ir 5d": {"electrons_per_atom": 8.0, "centre_eV": -3.4, "lower_mark_eV": -6.3, "upper_mark_eV": -0.6}, "Pt 5d": {"electrons_per_atom": 8.9, "centre_eV": -3.94, "lower_mark_eV": -6.5, "upper_mark_eV": -1.2}}, "states_at_the_fermi_level_per_eV_per_atom": 1.1, "mean_states_per_eV_per_atom_in_ranges_from_the_fermi_level": {"−1.5 to 0 eV": 1.24, "−0.3 to 0 eV": 1.05, "0 to 0.3 eV": 1.01, "0 to 1.5 eV": 0.93}, "shares_at_the_fermi_level_percent": {"Ir 5d": 40, "Co 3d": 33, "Pt 5d": 21, "the rest": 6}, "states_at_the_fermi_level_per_eV_per_atom_of_its_element": {"Co 3d": 1.08, "Ir 5d": 1.32, "Pt 5d": 0.68}}, "structure": {"cell": {"a": 2.699, "c": 11.178}, "sites": [["Co", "2a", 0, 0, 0], ["Ir", "2a", 0, 0, 0.3465], ["Pt", "2a", 0, 0, 0.665]], "relaxed_in": "r²SCAN", "starting_structure": "a calculated one from the Alexandria database"}, "ground_state": {"method": "r²SCAN", "program": "our DFT code", "energy_above_hull_meV_per_atom": 103, "magnetic_order": "antiferromagnetic"}, "notes_on_the_results": {"notes": ["Within 1.5 eV of the Fermi level the density of states, per eV and atom and averaged over about 0.1 eV, is highest (1.42) at −1.30 eV. Within 1.5 eV of the Fermi level it is lowest (0.47) at the upper end of that range."]}, "run_times": {"this_property": ["Our DFT code, r²SCAN single point with density of states (6 atoms, 676 k-points, 3,456-point k-mesh for the density of states, spin-polarised): 46 s on 16 vCPUs (Intel Xeon)."]}}